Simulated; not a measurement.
{"formula": "CdBeSe2", "space_group": "I-42d", "property": "second-order optical susceptibility", "method": {"name": "r²SCAN perturbation theory to third order, for the electrons at low frequency with the ions held", "program": "The DFT code, with our own scripts for the figures over directions", "known_error": "In our tests on 17 crystals with gaps over 1.5 eV in r²SCAN, a main entry was typically 15% from the one measured with infrared light and at worst 3 times it, in NaNO₂, and small entries were far rougher."}, "notes": ["The response has local fields but no excitons, and keeps r²SCAN's own gap, which is about 2.3 eV on its k-mesh, though a mesh can miss the band edges.", "d is half of χ⁽²⁾, in Voigt's notation with x, y and z along a, b and c. Symmetry, and Kleinman's at low frequency, gives the entries that aren't listed, and all change sign in the inverted crystal.", "A powder's d is Kurtz and Perry's root mean square over orientations, which ignores phase matching. The largest d is a size, without its sign.", "The remaining notes are on the crystal's structure and ground state.", "The gap in r²SCAN is typically 20 to 30% too narrow, by our tests."], "values": {"powder_d_pm_per_V": 13.0, "largest_d_with_pump_and_harmonic_polarised_alike_pm_per_V": 17.7, "light_polarised_for_that_d": "at θ = 55° from z and φ = 45° from x", "d_pm_per_V": {"d14": 15.4}, "refractive_indices_for_light_polarised": {"across c": 2.509, "along c": 2.416}, "miller_ratio_pm_per_V": 0.095}, "structure": {"cell": {"a": 5.731, "c": 10.8}, "sites": [["Cd", "4a", 0, 0, 0], ["Be", "4b", 0, 0, 0.5], ["Se", "8d", 0.3088, 0.25, 0.125]], "relaxed_in": "r²SCAN", "starting_structure": "a calculated one from the Alexandria database"}, "ground_state": {"method": "r²SCAN", "program": "dft", "energy_above_hull_meV_per_atom": 29, "magnetic_order": "none"}, "notes_on_the_results": {"notes": ["Miller's ratio is the powder's d over the cube of the mean linear susceptibility. The run bounds its own numerical error at 0.02 pm/V in an entry of d."]}, "run_times": {"this_property": ["r²SCAN DFPT Raman tensors and χ⁽²⁾ with their ground state (8 atoms, 4×4×4 k-mesh, 7×7×7 k-mesh for the density and further k-points of its own for the field's response): 92 s on 16 vCPUs (AMD EPYC)."]}}